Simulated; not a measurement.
{"formula": "MgRhP", "space_group": "Pnma", "property": "optical response and colour of a metal", "method": {"name": "r²SCAN", "program": "dft", "known_error": "In our tests on 21 metals, its reflectance near 633 nm missed the measured one by 4 percentage points in the median, but by 19 to 28 in copper, TiN and AuAl₂, and in an earlier test by 38 in VN."}, "notes": ["The spectrum is that of independent particles, without local fields or spin–orbit coupling. The free electrons' damping isn't calculated, but taken as 0.1 eV. The transitions between bands are smeared by 0.1 eV, and their lifetimes, which would smooth peaks and dips, are left out.", "A reflectance is a flat surface's at normal incidence, and the colour is that of its mirror reflection in daylight. They and ε are means over polarisations. The film is free-standing and has that mean ε, and the sunlight is AM1.5G. The sphere is far smaller than the wavelength, and a value for a range is a mean over photon energy.", "The lowest plasmon is taken as the first energy at which ε₁ rises through zero with an ε₂ under 2, or under 5 if that zero is sharp. The strongest peak of energy loss can lie far higher. Over 8 eV ε₁ often grazes zero, so the plasmon can be many eV wide, and another zero could have counted. Its energy hasn't been tested against measurement."], "structure": {"cell": {"a": 6.379, "b": 3.892, "c": 7.123}, "sites": [["Mg", "4c", 0.0189, 0.25, 0.1751], ["Rh", "4c", 0.1535, 0.25, 0.5622], ["P", "4c", 0.2849, 0.25, 0.8758]], "relaxed_in": "r²SCAN", "starting_structure": "a calculated one from the Open Quantum Materials Database"}, "values": {"unscreened_plasma_energy_of_free_electrons_eV": 3.82, "least_unscreened_plasma_energy_over_polarisations_eV": 2.91, "polarisation_of_plasmon_and_onset": "along b", "lowest_plasmon_eV": 19.75, "interband_onset_eV": null, "reflectance_percent": {"450 nm": 39, "550 nm": 38, "633 nm": 47, "650 nm": 50}, "permittivity_at_633_nm": {"ε1": -1.8, "ε2": 11}, "interband_ε2": {"0.5 eV": 32, "0.75 eV": 26, "1 eV": 24, "1.25 eV": 28, "1.5 eV": 22, "2 eV": 10, "3 eV": 9.6, "5 eV": 8.2}, "plasmonic_quality_−ε1/ε2_at_633_nm": 0.16, "colour_CIELAB": {"L*": 69, "a*": 5, "b*": 1, "C*": 5}, "sunlight_absorbed_by_an_opaque_piece_percent": 49, "daylight_through_a_10_nm_film_percent": 39, "width_of_hyperbolic_range_eV": 0.0, "absorption_of_a_small_sphere_in_water_um2_per_um3": {"400 to 700 nm": 18, "700 to 1350 nm": 6.3}, "mean_interband_ε2_from_800_to_2500_nm": 26}, "ground_state": {"method": "r²SCAN", "program": "dft", "energy_above_hull_meV_per_atom": 31, "magnetic_order": "none"}, "notes_on_the_results": {"notes": ["The free electrons' plasma energy is 3.82 eV (2.9 along a, 4.6 along b and 3.8 along c). The plasmon is given for light polarised along b, where the crystal conducts best. That polarisation's ε₁ first rises through zero at 2.01 eV, but with an ε₂ of 10 that is too damped to count as a plasmon. The lowest zero that is sharp, or has little loss, is the plasmon at 19.75 eV.", "For light polarised along b, the ε₂ of the transitions between bands is already over 1 at 0.3 eV, the lowest energy that is looked at, so no onset is given. A clear window, in which it stays under 1 just above the plasmon, is looked for only where the plasmon lies under 5 eV.", "At 633 nm, depending on the polarisation, it reflects 44% along a, 45% along b and 53% along c, a contrast of 9 points.", "Between 0.5 and 5 eV, a small sphere of it in water absorbs with its most prominent peak at 2.04 eV, where its cross-section for each volume is 20 μm² per μm³ and ε is −0.40 + 6.7i for the polarisation that absorbs most. By 5 eV that cross-section has risen further, to 45. The sphere's plasmon needs ε₁ near −3.5 and a small ε₂.", "From 7.04 eV to 8 eV, the highest that is looked at, ε₁ is negative for one polarisation and positive for another, and that is the widest of several such stretches. But to count as hyperbolic it has to be larger in size than ε₂ in both, and no such range is 0.05 eV wide. Within that stretch it comes nearest at 7.43 eV, where ε is −0.87 + 6.6i along a, −0.08 + 5.9i along b and 0.78 + 5.7i along c."]}, "run_times": {"this_property": ["r²SCAN single point with independent-particle optics (12 atoms, 320 k-points, 160-point k-mesh for the optics, 141 bands, k·p interpolation between the k-points): 2.6 min on 4 vCPUs (Intel Xeon)."]}}